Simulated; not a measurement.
{"formula": "Dy2O3", "space_group": "Ia-3", "property": "a dopant's or impurity's charge states, levels and formation energy", "of": {"defect": "interstitial C"}, "series": ["Guests between the atoms in Dy2O3 (Ia-3)", "C between the atoms in different crystals"], "results": {"r²SCAN": {"method": {"name": "r²SCAN supercell at one k-point, searched from several starting structures in PBEsol, with more supplied afterwards, corrected for its size, and set against HSE06's band edges, with the energies of the states that are stable or nearly so from a larger supercell of 160 atoms", "program": "VASP 6.6.1 for the supercells and the alignment of the band edges, and our DFT code for the host's permittivities, gap in HSE06 and competing phases, with our own scripts for the search, the relaxations and the size correction", "known_error": "As it's run here, against 10 measured levels of interstitials (all in Si or Ge), this method was 0.08 eV off on average, or 7% of the gap (18% at worst), where guessing mid-gap is 27% off. Any that it didn't find in the gap (2) count as at its edge. That passed our mark. The tests of the method as it's run here weren't blind: the calculation, and our rules for which values count, were refined after results on those cases had been seen, though nothing was fitted to them. Formation energies were checked only for 8 interstitial 3d metals in Si, and were 0.43 eV (16%) from measured ones on average, and mostly too low.", "formation_energies": "They are VASP's, all lowered by 0.18 eV, which is our DFT code's difference from it on single points at a charge of +2, each with its own elements. That is because VASP's PAW files here are lighter. For these runs in our DFT code, VASP's structures were stretched evenly by 0.67% in length, to its own lattice for this crystal. At a charge of −4 the shifted energy still lies about 0.16 eV above our DFT code's."}, "values": {"host_band_gap_in_HSE06_eV": 5.45, "stable_charges": null, "transition_levels": [{"charges": "+4/+3", "above_valence_band_eV": null, "below_conduction_band_eV": null}, {"charges": "+3/+2", "above_valence_band_eV": null, "below_conduction_band_eV": null}, {"charges": "+2/+1", "above_valence_band_eV": 3.0, "below_conduction_band_eV": 2.45}, {"charges": "+1/0", "above_valence_band_eV": 3.43, "below_conduction_band_eV": 2.02}, {"charges": "0/-1", "above_valence_band_eV": 3.59, "below_conduction_band_eV": 1.86}, {"charges": "-1/-2", "above_valence_band_eV": 4.61, "below_conduction_band_eV": 0.84}, {"charges": "-2/-3", "above_valence_band_eV": 4.8, "below_conduction_band_eV": 0.65}, {"charges": "-3/-4", "above_valence_band_eV": 4.92, "below_conduction_band_eV": 0.54}], "formation_energy_with_fermi_level_at_valence_band_top_eV": {"+4": -5.9, "+3": null, "+2": -1.39, "+1": 1.61, "0": 5.04, "-1": 8.63, "-2": 13.24, "-3": 18.04, "-4": 22.95}, "formation_energy_with_fermi_level_in_mid_gap_eV": null, "growth_for_these_energies": {"favours_the_defect": "most", "chemical_potentials_from_elements_at_0_K_eV": {"C": 0.0}, "in_equilibrium_with": ["elemental C"]}, "unpaired_electrons": {"+4": 0, "+3": 1, "+2": 0, "+1": 1, "0": 2, "-1": 1, "-2": 0, "-3": 1, "-4": 0}}, "bader_charges": {"method": "Bader's partition of r²SCAN's density in our DFT code, on VASP's structures and spins, in units of e. They are usually much smaller than formal charges. For these runs in our DFT code, VASP's structures were stretched evenly by 0.67% in length, to its own lattice for this crystal.", "by_the_cell's_charge": {"+4": {"guest": 2.26, "nearest_neighbours": [{"element": "O", "count": 3, "mean_charge": -1.3, "in_the_perfect_crystal": -1.44}]}, "+2": {"guest": 1.07, "nearest_neighbours": [{"element": "O", "count": 2, "mean_charge": -1.33, "in_the_perfect_crystal": -1.44}]}, "+1": {"guest": 0.36, "nearest_neighbours": [{"element": "O", "count": 2, "mean_charge": -1.3, "in_the_perfect_crystal": -1.44}]}, "0": {"guest": -0.16, "nearest_neighbours": [{"element": "O", "count": 1, "mean_charge": -1.27, "in_the_perfect_crystal": -1.44}]}, "−1": {"guest": -0.64, "nearest_neighbours": [{"element": "O", "count": 1, "mean_charge": -1.25, "in_the_perfect_crystal": -1.44}]}, "−2": {"guest": -1.14, "nearest_neighbours": [{"element": "O", "count": 1, "mean_charge": -1.23, "in_the_perfect_crystal": -1.44}]}, "−3": {"guest": -1.68, "nearest_neighbours": [{"element": "Dy", "count": 4, "mean_charge": 2.04, "in_the_perfect_crystal": 2.16}, {"element": "O", "count": 1, "mean_charge": -1.37, "in_the_perfect_crystal": -1.44}]}, "−4": {"guest": -2.02, "nearest_neighbours": [{"element": "Dy", "count": 4, "mean_charge": 1.98, "in_the_perfect_crystal": 2.16}]}}}, "second_code": {"method": "Our DFT code repeated the stable states in r²SCAN as single points on VASP's structures and spins, with its own PAW files and its own energies of the elements. It then searched each for a lower electronic state, with the spin free and the atoms held. The structures, the band edges, any change in a larger supercell and any hydrogen-like estimate are taken from the first calculation, so those aren't checked. For these runs in our DFT code, VASP's structures were stretched evenly by 0.67% in length, to its own lattice for this crystal. For a localised carrier only the closed shell at its structure was repeated, since its energy is taken from that.", "levels_above_valence_band": {"(+2/+1)": {"VASP_eV": 3.0, "dft_eV": 3.09, "difference_as_percent_of_the_gap": 1.7}, "(+1/0)": {"VASP_eV": 3.43, "dft_eV": 3.39, "difference_as_percent_of_the_gap": -0.8}, "(0/−1)": {"VASP_eV": 3.59, "dft_eV": 3.58, "difference_as_percent_of_the_gap": -0.2}, "(−1/−2)": {"VASP_eV": 4.61, "dft_eV": 4.57, "difference_as_percent_of_the_gap": -0.8}, "(−2/−3)": {"VASP_eV": 4.8, "dft_eV": 4.77, "difference_as_percent_of_the_gap": -0.6}, "(−3/−4)": {"VASP_eV": 4.92, "dft_eV": 4.79, "difference_as_percent_of_the_gap": -2.3}}, "search_by_charge": {"+4": "It found no state more than 0.05 eV lower.", "+2": "It found no state more than 0.05 eV lower.", "+1": "It found no state more than 0.05 eV lower.", "0": "It found no state more than 0.05 eV lower.", "−1": "It found no state more than 0.05 eV lower.", "−2": "It found no state more than 0.05 eV lower.", "−3": "It found no state more than 0.05 eV lower.", "−4": "It found no state more than 0.05 eV lower."}}, "g0w0": {"method": "Our DFT code ran G₀W₀ from r²SCAN, without spin–orbit coupling, on the host's own cell, with a k-mesh of 2×2×2, and on the defect's closed shells, with the supercell's 80 sites and one k-point. A closed shell's quasiparticle gives the level with the atoms held, and our own code corrects that for the cell's size, taking its charge as a point. VASP's energy of the relaxation that follows is added where an electron leaves, and subtracted where one arrives. A level that takes several electrons at once is the mean of its steps. These levels weren't converged in the cell's size or checked against measurements, and a d or f level can depend strongly on the functional from which G₀W₀ starts.", "host's_gap_eV": 5.9, "levels": {"(+2/+1)": {"r²SCAN's_level_as_percent_of_HSE06's_gap": 55, "G₀W₀'s_level_above_its_valence_band_eV": 3.27, "as_percent_of_its_gap": 56, "steps": [{"from_charge": 2, "to_charge": 1, "G₀W₀'s_level_with_the_atoms_held_eV": 4.71, "r²SCAN's_relaxation_energy_eV": 1.37, "change_in_a_larger_supercell_eV": -0.06}]}, "(−1/−2)": {"r²SCAN's_level_as_percent_of_HSE06's_gap": 85, "G₀W₀'s_level_above_its_valence_band_eV": 4.78, "as_percent_of_its_gap": 81, "steps": [{"from_charge": -2, "to_charge": -1, "G₀W₀'s_level_with_the_atoms_held_eV": 3.81, "r²SCAN's_relaxation_energy_eV": 0.98}]}, "(−3/−4)": {"r²SCAN's_level_as_percent_of_HSE06's_gap": 90, "G₀W₀'s_level_above_its_valence_band_eV": 5.08, "as_percent_of_its_gap": 86, "steps": [{"from_charge": -4, "to_charge": -3, "G₀W₀'s_level_with_the_atoms_held_eV": 4.3, "r²SCAN's_relaxation_energy_eV": 0.84, "change_in_a_larger_supercell_eV": -0.06}]}}}}, "HSE06": {"method": {"name": "HSE06 supercell at one k-point, with the atoms relaxed from where r²SCAN left them after a search in PBEsol, and from the structures that were supplied afterwards, and corrected for its size, with r²SCAN's changes of energy in a larger supercell of 160 atoms", "program": "Our DFT code, after the semilocal runs in VASP 6.6.1, with our own scripts for the search, the relaxations and the size correction", "known_error": "As it's run here, against 9 measured levels of interstitials (all in Si or Ge), this method was 0.13 eV off on average, or 12% of the gap (28% at worst), where guessing mid-gap is 26% off. Any that it didn't find in the gap (2) count as at its edge. That missed our pass mark, since it lacked over a fifth of the levels. It gave no value for 1 more. The tests of the method as it's run here weren't blind: the calculation, and our rules for which values count, were refined after results on those cases had been seen, though nothing was fitted to them."}, "values": {"host_band_gap_eV": 5.46, "stable_charges": [4, 2, 1, -1, -2, -4], "further_charges_may_be_stable": true, "transition_levels": [{"charges": "+4/+2", "above_valence_band_eV": 2.42, "below_conduction_band_eV": 3.05}, {"charges": "+2/+1", "above_valence_band_eV": 3.1, "below_conduction_band_eV": 2.36}, {"charges": "+1/-1", "above_valence_band_eV": 3.58, "below_conduction_band_eV": 1.88}, {"charges": "-1/-2", "above_valence_band_eV": 4.59, "below_conduction_band_eV": 0.87}, {"charges": "-2/-4", "above_valence_band_eV": 5.02, "below_conduction_band_eV": 0.44}]}}, "DD-RSH-CAM": {"method": {"name": "DD-RSH-CAM supercell at one k-point, with the atoms relaxed from where r²SCAN left them after a search in PBEsol, and from the structures that were supplied afterwards, and corrected for its size, with r²SCAN's changes of energy in a larger supercell of 160 atoms", "program": "Our DFT code, after the semilocal runs in VASP 6.6.1, with our own scripts for the search, the relaxations and the size correction", "known_error": "As it's run here, against 9 measured levels of interstitials (all in Si or Ge), this method was 0.23 eV off on average, or 20% of the gap (54% at worst), and mostly too high, where guessing mid-gap is 26% off. Any that it didn't find in the gap (2) count as at its edge. That missed our pass mark, since it lacked over a fifth of the levels. It gave no value for 1 more. The tests of the method as it's run here weren't blind: the calculation, and our rules for which values count, were refined after results on those cases had been seen, though nothing was fitted to them."}, "values": {"host_band_gap_eV": 6.73, "stable_charges": [4, 2, 1, 0, -1, -2, -4], "further_charges_may_be_stable": true, "transition_levels": [{"charges": "+4/+2", "above_valence_band_eV": 3.46, "below_conduction_band_eV": 3.27}, {"charges": "+2/+1", "above_valence_band_eV": 4.16, "below_conduction_band_eV": 2.56}, {"charges": "+1/0", "above_valence_band_eV": 4.57, "below_conduction_band_eV": 2.16}, {"charges": "0/-1", "above_valence_band_eV": 4.63, "below_conduction_band_eV": 2.1}, {"charges": "-1/-2", "above_valence_band_eV": 5.66, "below_conduction_band_eV": 1.07}, {"charges": "-2/-4", "above_valence_band_eV": 6.04, "below_conduction_band_eV": 0.69}]}}}, "explaining_quantities": {"about": "These are for the first supercell, and the charges that came out stable, except those whose energy is only an estimate. Each functional relaxes from the last one's structure, and stops once it's predicted to gain under 8 meV more (16 in r²SCAN, after its first step), so distances may be a few hundredths of an Å off its own minimum, or still the last one's. One k-point can split bonds that should be equal, by as much as 6% for a soft centre in a narrow gap, and so a splitting of that size doesn't show a real distortion. A guest's move off its site may be false too. Orbitals are Kohn–Sham ones at the supercell's one k-point, which misses the band edges, and count from that functional's own valence-band top with no correction for the cell's charge, so they aren't transition levels. The nearest atoms needn't all be bonded.", "host_band_edges_on_r²SCAN's_structure_with_the_mean_potentials_aligned": {"r²SCAN": {"valence_band_top_eV": 0.0, "conduction_band_bottom_eV": 4.52}, "HSE06": {"valence_band_top_eV": -0.75, "conduction_band_bottom_eV": 4.7}}, "host_static_permittivity_in_r²SCAN_principal_values": [12.7, 12.7, 12.7], "r²SCAN": {"moments_and_shares": "within VASP's atomic spheres", "by_charge": {"+4": {"is_settled": false, "nearest_atoms_Å": {"O": [1.29, 1.3, 1.3], "Dy": [2.67]}, "largest_move_of_a_host_atom_Å": 1.03, "the_cell's_moment_μB": 0, "highest_filled_orbital": {"eV": -0.13, "percent_on_the_guest": 0}, "lowest_empty_orbital": {"eV": 3.87, "percent_on_the_guest": 45}}, "+3": {"is_settled": false, "nearest_atoms_Å": {"O": [1.36, 1.37, 1.37], "Dy": [2.75]}, "largest_move_of_a_host_atom_Å": 0.98, "percent_of_the_trapped_carrier_on_the_guest": 36}, "+2": {"is_settled": false, "nearest_atoms_Å": {"O": [1.31, 1.32], "Dy": [2.53, 2.59]}, "largest_move_of_a_host_atom_Å": 0.53, "the_cell's_moment_μB": 0, "highest_filled_orbital": {"eV": 0.32, "percent_on_the_guest": 20}, "lowest_empty_orbital": {"eV": 3.26, "percent_on_the_guest": 42}}, "+1": {"is_settled": false, "no_atom_moved_in_this_functional": true, "nearest_atoms_Å": {"O": [1.41, 1.42], "Dy": [2.46, 2.46]}, "largest_move_of_a_host_atom_Å": 0.46, "the_cell's_moment_μB": 1, "moment_on_the_guest_μB": 0.34, "highest_filled_orbital": {"eV": 2.32, "percent_on_the_guest": 38}, "lowest_empty_orbital": {"eV": 4.08, "percent_on_the_guest": 28}}, "0": {"is_settled": false, "nearest_atoms_Å": {"O": [1.31], "Dy": [2.41, 2.45, 2.48]}, "largest_move_of_a_host_atom_Å": 1.46, "the_cell's_moment_μB": 2, "moment_on_the_guest_μB": 0.61, "highest_filled_orbital": {"eV": 2.11, "percent_on_the_guest": 37}, "lowest_empty_orbital": {"eV": 3.24, "percent_on_the_guest": 27}}, "-1": {"is_settled": false, "no_atom_moved_in_this_functional": true, "nearest_atoms_Å": {"O": [1.38], "Dy": [2.3, 2.35, 2.38]}, "largest_move_of_a_host_atom_Å": 1.51, "the_cell's_moment_μB": 1, "moment_on_the_guest_μB": 0.3, "highest_filled_orbital": {"eV": 2.4, "percent_on_the_guest": 28}, "lowest_empty_orbital": {"eV": 4.05, "percent_on_the_guest": 25}}, "-2": {"is_settled": false, "no_atom_moved_in_this_functional": true, "nearest_atoms_Å": {"O": [1.51], "Dy": [2.21, 2.29, 2.34]}, "largest_move_of_a_host_atom_Å": 1.74, "the_cell's_moment_μB": 0, "highest_filled_orbital": {"eV": 3.09, "percent_on_the_guest": 30}, "lowest_empty_orbital": {"eV": 4.97, "percent_on_the_guest": 0}}, "-3": {"is_settled": false, "nearest_atoms_Å": {"Dy": [2.26, 2.31, 2.33], "O": [2.67, 2.78]}, "largest_move_of_a_host_atom_Å": 2.49, "the_cell's_moment_μB": 1, "moment_on_the_guest_μB": 0.38, "highest_filled_orbital": {"eV": 2.47, "percent_on_the_guest": 34}, "lowest_empty_orbital": {"eV": 3.92, "percent_on_the_guest": 28}}, "-4": {"is_settled": false, "nearest_atoms_Å": {"Dy": [2.16, 2.2, 2.24, 2.26]}, "largest_move_of_a_host_atom_Å": 2.59, "the_cell's_moment_μB": 0, "highest_filled_orbital": {"eV": 3.0, "percent_on_the_guest": 31}, "lowest_empty_orbital": {"eV": 5.02, "percent_on_the_guest": 1}}}}, "HSE06": {"moments_and_shares": "Hirshfeld's and Voronoi's, in our DFT code", "by_charge": {"+4": {"nearest_atoms_Å": {"O": [1.28, 1.29, 1.29], "Dy": [2.67]}, "largest_move_of_a_host_atom_Å": 1.02, "the_cell's_moment_μB": 0, "highest_filled_orbital": {"eV": -0.14, "percent_on_the_guest": 0}, "lowest_empty_orbital": {"eV": 5.11, "percent_on_the_guest": 21}}, "+2": {"nearest_atoms_Å": {"O": [1.31, 1.31], "Dy": [2.52, 2.59]}, "largest_move_of_a_host_atom_Å": 0.53, "the_cell's_moment_μB": 0, "highest_filled_orbital": {"eV": 0.3, "percent_on_the_guest": 30}, "lowest_empty_orbital": {"eV": 4.42, "percent_on_the_guest": 49}}, "+1": {"nearest_atoms_Å": {"O": [1.41, 1.41], "Dy": [2.46, 2.47]}, "largest_move_of_a_host_atom_Å": 0.45, "the_cell's_moment_μB": 1, "moment_on_the_guest_μB": 0.47, "highest_filled_orbital": {"eV": 2.53, "percent_on_the_guest": 50}, "lowest_empty_orbital": {"eV": 5.08, "percent_on_the_guest": 41}}, "-1": {"nearest_atoms_Å": {"O": [1.38], "Dy": [2.29, 2.35, 2.38]}, "largest_move_of_a_host_atom_Å": 1.51, "the_cell's_moment_μB": 1, "moment_on_the_guest_μB": 0.46, "highest_filled_orbital": {"eV": 2.58, "percent_on_the_guest": 49}, "lowest_empty_orbital": {"eV": 5.0, "percent_on_the_guest": 43}}, "-2": {"nearest_atoms_Å": {"O": [1.51], "Dy": [2.2, 2.29, 2.33]}, "largest_move_of_a_host_atom_Å": 1.74, "the_cell's_moment_μB": 0, "highest_filled_orbital": {"eV": 3.27, "percent_on_the_guest": 51}, "lowest_empty_orbital": {"eV": 5.92, "percent_on_the_guest": 0}}, "-4": {"nearest_atoms_Å": {"Dy": [2.15, 2.2, 2.24, 2.26]}, "largest_move_of_a_host_atom_Å": 2.59, "the_cell's_moment_μB": 0, "highest_filled_orbital": {"eV": 3.37, "percent_on_the_guest": 57}, "lowest_empty_orbital": {"eV": 5.96, "percent_on_the_guest": 1}}}}, "DD-RSH-CAM": {"moments_and_shares": "Hirshfeld's and Voronoi's, in our DFT code", "by_charge": {"+4": {"nearest_atoms_Å": {"O": [1.25, 1.27, 1.27], "Dy": [2.68]}, "largest_move_of_a_host_atom_Å": 1.03, "the_cell's_moment_μB": 0, "highest_filled_orbital": {"eV": -0.14, "percent_on_the_guest": 0}, "lowest_empty_orbital": {"eV": 6.45, "percent_on_the_guest": 1}}, "+2": {"nearest_atoms_Å": {"O": [1.29, 1.29], "Dy": [2.54, 2.59]}, "the_cell's_moment_μB": 0, "highest_filled_orbital": {"eV": 0.53, "percent_on_the_guest": 36}, "lowest_empty_orbital": {"eV": 6.2, "percent_on_the_guest": 46}}, "+1": {"nearest_atoms_Å": {"O": [1.4, 1.4], "Dy": [2.47, 2.47]}, "largest_move_of_a_host_atom_Å": 0.45, "the_cell's_moment_μB": 1, "moment_on_the_guest_μB": 0.49, "highest_filled_orbital": {"eV": 2.85, "percent_on_the_guest": 52}, "lowest_empty_orbital": {"eV": 6.67, "percent_on_the_guest": 39}}, "0": {"nearest_atoms_Å": {"O": [1.29], "Dy": [2.41, 2.44, 2.48]}, "largest_move_of_a_host_atom_Å": 1.46, "the_cell's_moment_μB": 2, "moment_on_the_guest_μB": 0.95, "highest_filled_orbital": {"eV": 2.47, "percent_on_the_guest": 55}, "lowest_empty_orbital": {"eV": 5.79, "percent_on_the_guest": 42}}, "-1": {"nearest_atoms_Å": {"O": [1.37], "Dy": [2.3, 2.35, 2.38]}, "largest_move_of_a_host_atom_Å": 1.51, "the_cell's_moment_μB": 1, "moment_on_the_guest_μB": 0.48, "highest_filled_orbital": {"eV": 3.04, "percent_on_the_guest": 51}, "lowest_empty_orbital": {"eV": 6.55, "percent_on_the_guest": 41}}, "-2": {"nearest_atoms_Å": {"O": [1.5], "Dy": [2.2, 2.3, 2.34]}, "largest_move_of_a_host_atom_Å": 1.74, "the_cell's_moment_μB": 0, "highest_filled_orbital": {"eV": 3.74, "percent_on_the_guest": 52}, "lowest_empty_orbital": {"eV": 7.23, "percent_on_the_guest": 0}}, "-4": {"nearest_atoms_Å": {"Dy": [2.15, 2.21, 2.24, 2.27]}, "largest_move_of_a_host_atom_Å": 2.6, "the_cell's_moment_μB": 0, "highest_filled_orbital": {"eV": 3.79, "percent_on_the_guest": 58}, "lowest_empty_orbital": {"eV": 7.28, "percent_on_the_guest": 1}}}}}, "structure": {"host": {"relaxed_in": "r²SCAN", "relaxed_by": "VASP 6.6.1", "cell": {"a": 10.599}, "sites": [["Dy", "8a", 0, 0, 0], ["Dy", "24d", 0.2823, 0, 0.25], ["O", "48e", 0.0986, 0.1412, 0.6295]], "starting_structure": "a calculated one from the Materials Project"}, "defect_in_r²SCAN": {"supercell_vectors_Å": [[0.0, 0.0, -10.599], [0.0, 10.599, 0.0], [10.599, 0.0, 0.0]], "the_16_nearest_atoms_from_the_guest_by_charge_Å": {"+4, not settled": [["O", -0.93, -0.65, 0.6], ["O", 0.52, 1.06, 0.54], ["O", 0.51, -0.45, -1.1], ["Dy", 2.62, 0.37, -0.38], ["Dy", -0.79, -2.6, -0.78], ["Dy", -0.85, 0.53, 2.64], ["O", -1.75, 1.82, -1.67], ["O", -2.18, 1.73, 1.23], ["O", -2.18, -1.08, -1.87], ["Dy", -3.08, 0.42, -0.42], ["Dy", -0.83, 3.14, -0.08], ["Dy", -0.82, 0.36, -3.14], ["O", 0.72, -0.94, 3.35], ["O", 3.18, -1.01, 1.25], ["O", 0.26, -3.48, 0.93], ["Dy", 1.92, -2.61, 2.3]], "+3, not settled": [["O", -0.76, -0.83, 0.76], ["O", 0.7, 0.95, 0.7], ["O", 0.71, -0.62, -1.0], ["Dy", 2.73, 0.21, -0.22], ["Dy", -0.56, -2.68, -0.62], ["Dy", -0.61, 0.36, 2.72], ["Dy", -2.84, 0.29, -0.28], ["O", -1.64, 1.78, -1.58], ["O", -2.0, 1.6, 1.39], ["O", -2.0, -1.2, -1.77], ["Dy", -0.62, 2.95, 0.06], ["Dy", -0.62, 0.25, -2.94], ["O", 0.94, -1.1, 3.53], ["O", 0.47, -3.64, 1.06], ["O", 3.38, -1.16, 1.41], ["O", 3.32, 1.58, -1.84]], "+2, not settled": [["O", -1.16, 0.31, 0.52], ["O", 0.47, -1.16, 0.41], ["Dy", -0.08, 2.31, -1.02], ["Dy", -0.27, -0.44, 2.54], ["Dy", 2.51, -0.61, -1.01], ["O", 1.45, 0.96, -2.18], ["O", -1.57, 1.19, -2.32], ["O", -1.72, -1.68, -1.95], ["Dy", -2.99, -0.11, -1.0], ["O", 1.16, -1.96, -2.32], ["Dy", -0.18, -0.36, -3.23], ["Dy", -0.27, -3.13, -0.98], ["O", 1.15, 1.23, 2.92], ["O", 1.17, 3.33, 0.57], ["O", 3.62, 0.93, 0.14], ["Dy", -2.57, 2.31, 1.79]], "+1, not settled": [["O", -1.28, 0.37, 0.47], ["O", 0.34, -1.31, 0.43], ["Dy", -0.31, -0.33, 2.42], ["Dy", -0.14, 2.27, -0.96], ["Dy", 2.33, -0.55, -0.96], ["O", 1.37, 1.01, -2.18], ["O", -1.66, 1.26, -2.35], ["O", -1.84, -1.65, -1.98], ["Dy", -3.04, -0.07, -0.98], ["O", 1.06, -1.93, -2.35], ["Dy", -0.37, -3.06, -0.97], ["Dy", -0.28, -0.32, -3.2], ["O", 1.08, 1.32, 2.97], ["O", 1.09, 3.4, 0.59], ["O", 3.53, 0.97, 0.14], ["O", 1.21, -1.64, 3.37]], "0, not settled": [["O", 1.19, 0.28, 0.48], ["Dy", -1.76, -1.35, -0.95], ["Dy", 1.08, 1.92, -1.07], ["Dy", 0.69, -1.45, 1.88], ["Dy", -1.71, 1.39, 1.39], ["O", -0.66, -2.81, 0.47], ["O", 2.12, 0.18, -2.09], ["O", -0.3, 2.96, 0.52], ["O", -0.65, 0.16, 2.96], ["O", -3.05, -0.22, 0.56], ["O", 2.23, -2.4, 0.59], ["O", -0.35, -2.34, -2.45], ["O", -0.65, 2.57, -2.36], ["O", -2.75, 0.21, -2.31], ["O", 2.24, -0.3, 2.97], ["O", 2.65, 2.66, 0.4]], "-1, not settled": [["O", 0.34, 0.51, 1.23], ["Dy", -1.29, -0.95, -1.65], ["Dy", -1.41, 1.77, 0.66], ["Dy", 1.86, -1.05, 1.06], ["Dy", 1.36, 1.33, -1.66], ["O", -2.9, 0.42, -0.64], ["O", 0.16, -2.1, 2.16], ["O", 0.19, 2.97, -0.65], ["O", 3.0, 0.51, -0.29], ["O", -0.22, 0.53, -3.06], ["O", -2.39, 0.54, 2.26], ["O", -2.36, -2.49, -0.31], ["O", 2.59, -2.4, -0.66], ["O", 0.21, -2.35, -2.75], ["O", -0.3, 2.96, 2.25], ["O", 2.67, 0.4, 2.68]], "-2, not settled": [["O", -0.36, -0.53, -1.37], ["Dy", 1.14, 0.83, 1.71], ["Dy", 1.26, -1.84, -0.53], ["Dy", -1.95, 0.91, -0.92], ["Dy", -1.46, -1.42, 1.76], ["O", -0.33, 2.07, -2.05], ["O", 2.8, -0.55, 0.83], ["O", -0.33, -3.09, 0.79], ["O", -3.12, -0.63, 0.42], ["O", 2.34, -0.71, -2.1], ["O", 0.1, -0.65, 3.18], ["O", 2.29, 2.43, 0.46], ["Dy", 0.98, 0.72, -3.24], ["O", -2.71, 2.27, 0.8], ["Dy", 3.44, 0.84, -0.8], ["O", -0.35, 2.23, 2.89]], "-3, not settled": [["Dy", 1.5, -1.47, 0.74], ["Dy", -1.56, 1.37, 0.9], ["Dy", -1.26, -1.07, -1.61], ["Dy", 1.21, 1.36, -1.46], ["O", -0.08, 2.67, -0.18], ["O", -0.11, -2.71, -0.63], ["O", -2.98, -0.25, -0.29], ["O", 2.98, -0.16, -0.56], ["O", 0.31, -0.26, -3.04], ["O", -0.08, 2.22, 2.39], ["O", 2.49, -0.3, 2.34], ["O", 0.35, -2.63, 2.32], ["O", -2.47, -0.15, 2.67], ["O", 2.59, 2.76, -0.24], ["O", -2.65, 2.66, -0.72], ["O", -0.16, 2.62, -2.86]], "-4, not settled": [["Dy", 1.43, -1.44, 0.73], ["Dy", -1.47, 1.37, 0.89], ["Dy", -1.22, -1.06, -1.54], ["Dy", 1.16, 1.36, -1.37], ["O", -0.11, 2.78, -0.15], ["O", -0.15, -2.79, -0.68], ["O", -3.01, -0.24, -0.28], ["O", 2.99, -0.14, -0.54], ["O", 0.3, -0.25, -3.04], ["O", -0.08, 2.26, 2.43], ["O", 2.49, -0.3, 2.37], ["O", 0.34, -2.63, 2.33], ["O", -2.49, -0.14, 2.71], ["O", 2.59, 2.78, -0.2], ["O", -2.66, 2.68, -0.72], ["O", -0.18, 2.63, -2.83]]}}}, "notes": {"on all the methods": ["Charges from +4 to −4 were calculated, in a supercell of 80 atoms whose images lie 10.6 Å apart. There, at one mean-value k-point, away from Γ, VASP relaxed 121 defect structures with PBEsol, and then, with r²SCAN, the best at each charge that the defect held. A relaxation stops, often at its first step in the second functional, once it is predicted to gain under 4 meV more in the first or 8 meV in the second (16 after its first step), and that gain is counted. One that runs out of steps may have up to 50 meV left. The size correction (after Kumagai and Oba) uses a static permittivity of 12.7. Of the structures in PBEsol, 72 began from random places, at charges of +4, +2, +1, 0, −1 and −2. Where PBEsol left other forms near the best there, the lowest few were relaxed in r²SCAN too. Last, seven in PBEsol began from the best structure of a nearby charge. That stage, with its finds carried to nearby charges, lowered the first supercell's own state by 0.10 eV at 0, 0.23 eV at −1 and 0.17 eV at −2. Since the first supercell's size can decide between close structures, one more of them, at a charge of +2, was relaxed in r²SCAN in a larger one too. No clearly lower state came of that. After all that, two more structures were supplied, since other runs of ours suggested a lower state or a further stable charge. At −3 and −4 there were two that we had reached by relaxations, at this charge or others, from a structure that our searches by DFT had found for another guest in this crystal. Each was relaxed in r²SCAN in the first supercell and, if it was sound there, in the larger one, which decides. At −3 and −4 it gave the only state that the defect holds by itself in r²SCAN. This study's search in PBEsol hadn't reached −3 and −4. Each form that we had reached so was also tried in PBEsol at any nearby charge where it seemed promising, and only the best were supplied.", "But for what was supplied, only its likeliest places and some random ones were calculated, so a lower one may have been missed.", "A guest that takes a host atom's site, and leaves that atom between the others, can count as this defect too, but the search often misses such forms. The values aren't compared with those of the two as separate defects, which may cost less.", "Only the nearest neighbours are listed, so longer bonds may be left out.", "Every value leaves out spin–orbit coupling, which in r²SCAN narrows the host's gap by 0.02 eV (0%).", "The host was relaxed with its symmetry kept. On a coarser k-mesh that both codes took, VASP's gap with the supercell's PAW files differs from our DFT code's in HSE06 by +0.041 eV (+0.7%), and in DD-RSH-CAM by +0.044 eV (+0.7%). The conduction-band bottom is set by our DFT code's gap, so depths below it from VASP's cells would change by as much against VASP's own.", "DD-RSH-CAM's share of exact exchange comes from the electronic permittivity in r²SCAN, and wasn't made self-consistent. Fitted to the screening in the random-phase approximation on r²SCAN's bands, its inverse range is 1.41 Å⁻¹.", "The search can still miss a lower structure. In 91 settled defects of a random sample, twelve further random starting structures at each charge that they held lowered the least energy at some Fermi level by over 0.1 eV in 11, in r²SCAN's first supercell. The median of those falls was 0.4 eV (17% of the gap), and the largest 1.9 eV. Counting unstable charges too, 27 of 424 states fell by over 0.1 eV. This record's values include no such further random structures.", "Our DFT code ran the hybrids, and any G₀W₀, on VASP's lattice, where its own r²SCAN has this crystal under a pressure of 3.3 GPa. ", "At a charge of 0, −1 and −2, the stage with random starts replaced the search's earlier state, for a gain of under 0.5 eV. That earlier state didn't go on to any larger supercell or hybrid, where it could be the lower. ", "To scale any error here, 0.1 eV is 1.8% of this crystal's gap in HSE06. The tests and other runs of ours that the methods' notes cite mostly used earlier builds of the programs."], "on r²SCAN": ["In r²SCAN the two codes differ on the level (+4/+3) by 0.26 eV, or 5% of the gap.", "Aligned by the mean electrostatic potential, HSE06's valence-band top lies 0.75 eV below r²SCAN's, and its conduction-band bottom 0.18 eV above r²SCAN's, whose gap is 4.52 eV with the supercell's settings. The 4f electrons of Dy are held in the core, so any band edge, level or trapping that they would bring is left out. Unless it is said below, a deep level stays put while those edges move, so its depth changes by that edge's shift.", "With r²SCAN, VASP also relaxed the states that are stable or nearly so in a larger supercell, of 160 atoms whose images lie 15.0 Å apart, and corrected them likewise. That changed their energies by +0.07 eV at +4, +0.06 eV at +3 with the electron trapped, +0.06 eV at +2, 0.00 eV at +1, −0.04 eV at 0, −0.04 eV at −1, −0.04 eV at −2, −0.06 eV at −3 and −0.12 eV at −4. The results include those changes, while the structures and the relaxation that follows a capture are the first cell's. Any other charge takes the change of the nearest one that was repeated without a trapped carrier. Counting from the valence-band top, the first cell alone gave (+4/+3) at 2.00 eV; (+3/+2) unsettled at 2.52 eV; (+2/+1) at 3.06 eV; (+1/0) at 3.47 eV; (0/−1) at 3.58 eV; (−1/−2) at 4.61 eV; (−2/−3) at 4.83 eV; (−3/−4) at 4.98 eV. Not all of that is settled.", "The charges' crossing (+4/+2) lies 2.26 eV above the valence-band top.", "At a charge of +2, it has 2 O at 1.32 Å. At a charge of +1, with one unpaired electron and 51% of the atoms' spin on one C, it has 2 O at 1.41 Å. At a charge of +4, it has 3 O at 1.29 Å, and one O atom has moved 1.0 Å towards it. At a charge of 0, with two unpaired electrons and 66% of the atoms' spin on one C and one O, it has 1 O at 1.31 Å, and one O atom has moved 1.5 Å away from it. At a charge of −1, with one unpaired electron and 63% of the atoms' spin on one C and one O, it has 1 O at 1.38 Å, and one O atom has moved 1.5 Å away from it. At a charge of +3 the defect has the localised electron. 36% of its orbital is on one C, with 48% in all on four O nearby. The C's 3 bonds to O, of 1.29 Å, lengthen by 0.08 Å. The C moves 0.31 Å out of the plane of those three.", "At a charge of +1 the defect can capture a hole from the valence-band top, which frees 3.00 eV. Of that relaxation, 0.34 eV is the correction for the cell's size, mostly for the ions' polarisation beyond it. The motion and its forces are only those within the cell. By the forces that set off that motion, the phonons' mean energy is 83 meV, and so the Huang–Rhys factor is 15. That makes the band 0.76 eV wide at half its height in the cold, and 0.79 eV at 300 K. The two states' parabolas cross 0.60 eV up, which is the classical barrier to capture without light. Any error in HSE06's gap passes into these energies. Stiff modes rule the phonons' mean energy, so the Huang–Rhys factor is a lower bound. The hole is taken from its band's edge, though by this method it first traps itself in this crystal, by 0.48 eV, which would lower the zero-phonon line by as much. In our tests of an earlier version of this method in GaN, emission peaks were 0.15 to 0.9 eV too low, or 4 to 26% of its gap.", "The study stops at a charge of −4, though the defect may have room for more electrons. So a level may be missing, and the formation energy too high where the Fermi level is high.", "At a charge of +3 the electron is loosely trapped. In our tests such ones came out up to 1.1 eV deeper than in HSE06, so that charge's energy and levels aren't settled. That charge may be the lowest in mid-gap, so the energy there isn't settled.", "These numbers aren't settled, and are only for information. The charges that came out stable are +4, +3, +2, +1, 0, −1, −2, −3 and −4. With the Fermi level at the valence-band top, the formation energy came out at −3.90 eV at a charge of +3. A localised carrier's energy is from an orbital of the distorted cell without it, and moves with its band edge from r²SCAN to HSE06. Counted from the valence-band top, the runs put the level (+4/+3) at 2.00 eV and the level (+3/+2) at 2.52 eV. In mid-gap the formation energy came out at 4.06 eV.", "With the Fermi level less than 1.48 eV above the valence-band top its energy is below zero, so it would form until it had pushed the Fermi level back.", "The size correction reaches 2.5 eV in the first supercell, so the energy at a charge of +4 and −4 is less sure. The charges 0, −2 and −3 are stable by 0.10 eV at most, which is within this method's error, so they may not all be stable. Its structure at a charge of −2, −3 and −4 isn't described here, and may differ by bonds that are broken or made. HSE06 often makes so wide a gap too narrow, by a few tenths of an eV or, in the widest, by over 2 eV, so levels may lie further from one edge or both than is given, and one just inside the true gap may be missed. The edges' error also passes into the formation energies of charged states, and of those with a shallow or localised carrier.", "The chemical potentials rest on energies at 0 K in r²SCAN, by our DFT code, of the elements, the host and any competing phases, each relaxed within its symmetry and searched for lower magnetic states in small cells. Those phases were picked from lists of known and predicted crystals by earlier calculations and learned potentials' estimates, so one may have been missed. Unmeasured cells that seem to be only the host with a little of the guest weren't counted.", "In our DFT code's runs too the 4f electrons of Dy were held in the core, which can put a potential that is counted from the metal some tenths of an eV off.", "At a charge of −1, −2, −3 and −4 it has in effect taken one O's site in the first supercell, so the atom without a site is the host's."], "on HSE06": ["Our DFT code then relaxed the perfect cell and ten of the defect's structures in HSE06, on the same lattice. The perfect cell's atoms hardly moved. The valence-band top and the gap of 5.46 eV are HSE06's by our DFT code for the crystal's own cell, whose atoms were relaxed likewise, but on a k-mesh and with its symmetry kept. That widened the gap by 0.01 eV. The 4f electrons of Dy are held in the core, so any band edge, level or trapping that they would bring is left out.", "At each structure's end our DFT code searched for a lower electronic state, with the net spin free. The atoms were held in that search, so it can miss a state that is lower only once they have moved. For the states that count it found none more than 0.03 eV lower.", "Last, this hybrid relaxed the defect straight from each supplied structure. At −3 and −4 that gave the state that counts, whose gain on relaxing is from there.", "With r²SCAN, VASP also relaxed the states that are stable or nearly so in a larger supercell, of 160 atoms whose images lie 15.0 Å apart, and corrected them likewise. That changed their energies by +0.07 eV at +4, +0.06 eV at +3, +0.06 eV at +2, 0.00 eV at +1, −0.04 eV at 0, −0.04 eV at −1, −0.04 eV at −2, −0.06 eV at −3 and −0.12 eV at −4. HSE06 wasn't run in that cell, and its energies at those charges are given the same changes. Any other charge takes the change of the nearest one that was repeated without a trapped carrier. Where its own electron is spread and not trapped, that state takes the change of the one without it.", "As the Fermi level rises through the gap, the defect's charge goes from +4 to +2, then +1, then −1, then −2, then −4. (+4/+2) lies 2.42 eV above the valence-band top and 3.05 eV below the conduction-band bottom. It takes more than one electron at once (negative U), and there the charge +3 lies 0.36 eV higher. (+2/+1) lies 3.10 eV above the valence-band top and 2.36 eV below the conduction-band bottom. (+1/−1) lies 3.58 eV above the valence-band top and 1.88 eV below the conduction-band bottom. It takes more than one electron at once, but there the charge 0 lies 0.00 eV higher, so near that a negative U isn't shown. (−1/−2) lies 4.59 eV above the valence-band top and 0.87 eV below the conduction-band bottom. (−2/−4) lies 5.02 eV above the valence-band top and 0.44 eV below the conduction-band bottom. It takes more than one electron at once (negative U), and there the charge −3 lies 0.12 eV higher.", "Counting from the valence-band top, the study from r²SCAN's energies, in HSE06's gap of 5.45 eV on r²SCAN's structure, has (+4/+3) at 2.00 eV; (+3/+2) unsettled at 2.52 eV; (+2/+1) at 3.00 eV; (+1/0) at 3.43 eV; (0/−1) at 3.59 eV; (−1/−2) at 4.61 eV; (−2/−3) at 4.80 eV; (−3/−4) at 4.92 eV. That study's energy at a charge of +3 isn't plain r²SCAN's, whose self-interaction tends to spread a carrier. The trapped electron's energy is taken from its orbital, as calculated in the same structure without that carrier. Not all of that study's levels are settled.", "At a charge of +2, it has 2 O at 1.31 Å. At a charge of +1, with one unpaired electron and 47% of the atoms' spin on one C, it has 2 O at 1.41 Å. At a charge of +4, it has 3 O at 1.28 Å, and one O atom has moved 1.0 Å towards it. At a charge of −1, with one unpaired electron and 66% of the atoms' spin on one C and one O, it has 1 O at 1.38 Å, and one O atom has moved 1.5 Å away from it. At a charge of −2, it has 1 O at 1.51 Å, and one O atom has moved 1.7 Å away from it.", "The defect's own relaxation in HSE06 gained 0.02 eV at +4, 0.02 eV at +3, 0.01 eV at +2, 0.01 eV at +1, 0.01 eV at 0, 0.01 eV at −1, 0.01 eV at −2, 0.02 eV at −3 and 0.01 eV at −4. With self-interaction taken out, the study in r²SCAN traps an electron 3.46 eV from the conduction-band bottom, at a charge of +3. Methods can differ by half an eV or more on such a carrier, even on one structure.", "The following capture's numbers are only for information, and aren't settled, since one of its two states isn't counted as stable. At a charge of +3 the defect can capture a hole from the valence-band top, which frees 2.78 eV. Of that relaxation, 0.31 eV is the correction for the cell's size, mostly for the ions' polarisation beyond it. The motion and its forces are only those within the cell. By the forces that set off that motion, the phonons' mean energy is 92 meV, and so the Huang–Rhys factor is 24. That makes the band 1.06 eV wide at half its height in the cold, and 1.09 eV at 300 K. The two states' parabolas cross 0.03 eV up, which is the classical barrier to capture without light. Any error in HSE06's gap passes into these energies. This capture is at the level (+4/+3), 2.78 eV above the valence-band top and 2.68 eV below the conduction-band bottom. That isn't among the levels above, since the state at a charge of +3 misses being stable by 0.36 eV where it comes nearest. In that state, with one unpaired electron and 45% of the atoms' spin on one C, it has 3 O at 1.37 Å, and one O atom has moved 1.0 Å towards it.", "The study stops at a charge of −4, though the defect may have room for more electrons. So a level may be missing where the Fermi level is high.", "HSE06 often makes so wide a gap too narrow, by a few tenths of an eV or, in the widest, by over 2 eV, so levels may lie further from one edge or both than is given, and one just inside the true gap may be missed.", "At a charge of −1, −2 and −4 it has in effect taken one O's site in the first supercell, so the atom without a site is the host's."], "on DD-RSH-CAM": ["Our DFT code then relaxed the perfect cell and ten of the defect's structures in DD-RSH-CAM, on the same lattice. The perfect cell's atoms hardly moved. The valence-band top and the gap of 6.73 eV are DD-RSH-CAM's by our DFT code for the crystal's own cell, whose atoms were relaxed likewise, but on a k-mesh and with its symmetry kept. That narrowed the gap by 0.01 eV. The 4f electrons of Dy are held in the core, so any band edge, level or trapping that they would bring is left out. DD-RSH-CAM's share of exact exchange falls from 100% at short range to 25% at long range, which is the inverse of the crystal's electronic permittivity, and is half way between at 0.3 Å.", "At each structure's end our DFT code searched for a lower electronic state, with the net spin free. The atoms were held in that search, so it can miss a state that is lower only once they have moved. For the states that count it found none more than 0.03 eV lower.", "Last, this hybrid relaxed the defect straight from each supplied structure. At −3 and −4 that gave the state that counts, whose gain on relaxing is from there.", "With r²SCAN, VASP also relaxed the states that are stable or nearly so in a larger supercell, of 160 atoms whose images lie 15.0 Å apart, and corrected them likewise. That changed their energies by +0.07 eV at +4, +0.06 eV at +3, +0.06 eV at +2, 0.00 eV at +1, −0.04 eV at 0, −0.04 eV at −1, −0.04 eV at −2, −0.06 eV at −3 and −0.12 eV at −4. DD-RSH-CAM wasn't run in that cell, and its energies at those charges are given the same changes. Any other charge takes the change of the nearest one that was repeated without a trapped carrier. Where its own electron is spread and not trapped, that state takes the change of the one without it.", "As the Fermi level rises through the gap, the defect's charge goes from +4 to +2, then +1, then 0, then −1, then −2, then −4. (+4/+2) lies 3.46 eV above the valence-band top and 3.27 eV below the conduction-band bottom. It takes more than one electron at once (negative U), and there the charge +3 lies 0.36 eV higher. (+2/+1) lies 4.16 eV above the valence-band top and 2.56 eV below the conduction-band bottom. (+1/0) lies 4.57 eV above the valence-band top and 2.16 eV below the conduction-band bottom. (0/−1) lies 4.63 eV above the valence-band top and 2.10 eV below the conduction-band bottom. (−1/−2) lies 5.66 eV above the valence-band top and 1.07 eV below the conduction-band bottom. (−2/−4) lies 6.04 eV above the valence-band top and 0.69 eV below the conduction-band bottom. It takes more than one electron at once, but there the charge −3 lies 0.08 eV higher, so near that a negative U isn't shown.", "Counting from the valence-band top, the study from r²SCAN's energies, in HSE06's gap of 5.5 eV, has (+4/+3) at 2.00 eV; (+3/+2) unsettled at 2.52 eV; (+2/+1) at 3.00 eV; (+1/0) at 3.43 eV; (0/−1) at 3.59 eV; (−1/−2) at 4.61 eV; (−2/−3) at 4.80 eV; (−3/−4) at 4.92 eV. That puts (+4/+3) 3.46 eV, (+2/+1) 2.45 eV, (+1/0) 2.02 eV, (0/−1) 1.87 eV, (−1/−2) 0.84 eV, (−2/−3) 0.65 eV and (−3/−4) 0.54 eV below HSE06's conduction-band bottom. That study's energy at a charge of +3 isn't plain r²SCAN's, whose self-interaction tends to spread a carrier. The trapped electron's energy is taken from its orbital, as calculated in the same structure without that carrier. Not all of that study's levels are settled.", "At a charge of +2, it has 2 O at 1.29 Å. At a charge of +1, with one unpaired electron and 49% of the atoms' spin on one C, it has 2 O at 1.40 Å. At a charge of 0, with two unpaired electrons and 67% of the atoms' spin on one C and one O, it has 1 O at 1.29 Å, and one O atom has moved 1.5 Å away from it. At a charge of −1, with one unpaired electron and 68% of the atoms' spin on one C and one O, it has 1 O at 1.37 Å, and one O atom has moved 1.5 Å away from it.", "The defect's own relaxation in DD-RSH-CAM gained 0.09 eV at +4, 0.04 eV at +3, 0.05 eV at +2, 0.02 eV at +1, 0.03 eV at 0, 0.02 eV at −1, 0.01 eV at −2, 0.01 eV at −3 and 0.02 eV at −4. With self-interaction taken out, the study in r²SCAN traps an electron 3.46 eV from the conduction-band bottom, at a charge of +3. Methods can differ by half an eV or more on such a carrier, even on one structure.", "The following capture's numbers are only for information, and aren't settled, since one of its two states isn't counted as stable. At a charge of +3 the defect can capture an electron from the conduction-band bottom, which frees 3.63 eV. The atoms then move, by 8.2 amu^½ Å in mass-weighted distance, and give 2.47 eV to phonons, so the emission peaks at 1.16 eV. Of that relaxation, 0.33 eV is the correction for the cell's size, mostly for the ions' polarisation beyond it. The motion and its forces are only those within the cell. Any error in DD-RSH-CAM's gap passes into these energies. So this capture's relaxation may include a step from one well to another, which one pair of parabolas doesn't describe, and no phonon energy, Huang–Rhys factor, barrier or width is given. This capture is at the level (+3/+2), 3.09 eV above the valence-band top and 3.63 eV below the conduction-band bottom. That isn't among the levels above, since the state at a charge of +3 misses being stable by 0.36 eV where it comes nearest. In that state, with one unpaired electron and 47% of the atoms' spin on one C, it has 3 O at 1.36 Å, and one O atom has moved 1.0 Å towards it.", "The study stops at a charge of −4, though the defect may have room for more electrons. So a level may be missing where the Fermi level is high.", "The charge 0 is stable by only 0.03 eV, which is within this method's error, so it may not be stable at all. In our tests on oxides of Zn, Cd or main-group metals, DD-RSH-CAM's gap was usually wider than the measured one, in nine of them by 0.7 eV on average. So this gap may be too wide, and levels may lie nearer one edge or both than is given.", "The search can miss holes that are trapped on separate anions, and the hybrid was given a further start for them only where its notes say so, on one choice of atoms. So a state with several holes may lie lower than any here, by some tenths of an eV or more, which would move or add levels on the valence band's side.", "At a charge of −1, −2 and −4 it has in effect taken one O's site in the first supercell, so the atom without a site is the host's."]}, "run_times": ["HSE06 single point, with a search for lower states, in our DFT code, 2 runs (80 to 81 atoms): 390 to 658 s each on 8 vCPUs (AMD EPYC, Intel Xeon).", "HSE06 relaxation, with a search for lower states, in our DFT code, 11 runs (80 to 81 atoms): 262 to 4,617 s each on 8 vCPUs (AMD EPYC, AMD EPYC 9755, Intel Xeon).", "HSE06 band edges of the host in our DFT code (40 atoms): 62 s on 16 vCPUs (AMD EPYC).", "HSE06 relaxation of the host's own cell in our DFT code (40 atoms): 125 s on 8 vCPUs (AMD EPYC).", "HSE06 band edges of the host in our DFT code (40 atoms): 200 s on 8 vCPUs (Intel Xeon).", "DD-RSH-CAM single point, with a search for lower states, in our DFT code, 2 runs (80 to 81 atoms): 468 to 574 s each on 8 vCPUs (AMD EPYC, Intel Xeon).", "DD-RSH-CAM relaxation, with a search for lower states, in our DFT code, 12 runs (80 to 81 atoms): 232 to 3,729 s each on 8 vCPUs (AMD EPYC, AMD EPYC 9755, Intel Xeon).", "DD-RSH-CAM band edges of the host in our DFT code (40 atoms): 78 s on 16 vCPUs (AMD EPYC).", "DD-RSH-CAM relaxation of the host's own cell in our DFT code (40 atoms): 244 s on 8 vCPUs (AMD EPYC).", "DD-RSH-CAM band edges of the host in our DFT code (40 atoms): 572 s on 8 vCPUs (Intel Xeon).", "HSE06 single point of a reference in our DFT code (4 atoms): 24 s on 8 vCPUs (AMD EPYC).", "r²SCAN single point, with a search for lower states, in our DFT code, 10 runs (80 to 81 atoms): 59 to 319 s each on 8 vCPUs (AMD EPYC, Intel Xeon).", "r²SCAN single point of a reference in our DFT code (4 atoms): 4 s on 8 vCPUs (AMD EPYC).", "G₀W₀ of the host in our DFT code (40 atoms): 27 s on 16 vCPUs (Intel Xeon).", "G₀W₀ of a doped supercell in our DFT code, 3 runs (81 atoms): 127 to 174 s each on 16 vCPUs (AMD EPYC 9755, Intel Xeon)."]}